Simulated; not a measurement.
{"material": "amorphous SiO₂/largely crystalline HfO₂ with an oxide layer of 50% Sc and 50% Te", "family": "dipole layers between amorphous silica and largely crystalline hafnia", "design": {"dopant": "Sc", "codopant": "Te", "share": 50}, "added_cations_1e14_per_cm2": {"Sc": 3.63, "Te": 3.63}, "method": "Learned potentials made this structure. NEP89 quenched the two films, and PET-MAD relaxed them, and then, with every mass set to 25 u, melted the middle of the stack at 5000 K, held it at 3200 K for 4.5 ps, cooled it to 1400 K in 9 ps and then to 100 K, and relaxed it. r²SCAN at 500 eV (PAW, Γ point, dipole correction) then relaxed it for up to 12 steps, towards 0.12 eV/Å. Atoms tagged 0 stayed where the potentials put them, and those tagged 2 moved as one body. The undoped stacks' and crystalline oxides' values were calculated beforehand in the DFT code, with the same PAW files. A threshold shift is the vacuum step of a blank, which is the same stack with a layer of HfO₂, less this stack's.", "check_against_measurements": "This method missed its check: for six elements, differences between mean shifts were 0.32 V off, where 0.25 was allowed and predicting no change gives 0.44. That supports a large change's direction, and not its size. The other quantities are unchecked. Measured with Sc alone, in other stacks: −0.05 V for a whole film of its oxide, with fixed charge taken out (Adachi et al., ECS Transactions 11(4), 157, 2007). No measured shift was compared for Te.", "limits": "There is no silicon channel, gate metal or fixed charge, and the layer was put at the interface by hand. The potentials have no explicit long-range electrostatics. PET-MAD's energies favour large dipoles more than r²SCAN's do, so it probably exaggerates differences between layers. The slab's free faces can set its gap. The melt's height is fixed by an assumed volume for each oxide, which the added thickness mostly repeats.", "note": "This is one small glass. Its step scatters from glass to glass by 0.6 to 1.2 V, depending on the layer, so only the mean of many is a prediction. A state's shares are as the DFT code divides it among the atoms, and another division would give other shares.", "zero_of_the_shifts": "The blank only adds HfO₂ to HfO₂, which should shift nothing, yet its vacuum step lies 0.26 ± 0.05 V from that of the stack with no layer, for an unknown cause. So the zero of these shifts is unsure by about that much, and those from the blank were mostly more negative than the measured ones.", "threshold_shift_of_all_cells_V": {"mean": -0.511, "standard_error": 0.065, "cells": 126, "mean_from_the_stack_with_no_layer": -0.248}, "r2SCAN": {"vacuum_step_hafnia_less_silica_eV": -0.43, "slab_gap_eV": 3.033, "highest_filled_state_shares": {"O": 0.84, "Si": 0.01, "Hf": 0.03, "Te": 0.11, "Sc": 0.01}, "lowest_empty_state_shares": {"O": 0.44, "Si": 0.03, "Hf": 0.02, "Te": 0.49, "Sc": 0.02}, "threshold_shift_V": -0.921, "largest_force_left_eV_per_angstrom": 0.656, "dopants": {"Sc": {"effective_coordination_number": 4.6, "oxygen_bond_angstrom": 2.075, "share_of_its_oxygens_on_Si": 0.4, "share_of_its_oxygens_on_Hf": 0.5}, "Te": {"effective_coordination_number": 3.17, "oxygen_bond_angstrom": 1.901, "share_of_its_oxygens_on_Si": 0.38, "share_of_its_oxygens_on_Hf": 0.46}}, "Si_O_Si_bridges": 42, "oxygens_on_one_Si": 12, "O_O_bonds": 0}, "structure_from_the_learned_potentials": {"cell_angstrom": [10.5, 10.5, 29.0], "elements": "O O O O Si O O Si O Si O Si O O O O O Si Si O O Si Si Si O Si O O O Si O O O Si Si O O O Si O Si O O Si O Si O O Si O O O O O Si O O O O O O Si O Si Si O O O Si O O Si O O Hf O O O O O Hf O Hf Hf O O O Hf Hf O Hf Hf O O Hf Hf O O O O O O O O O Hf O O Hf Hf O O O O O O O Hf O O O Hf Hf Hf O Hf Hf O O O Hf O O O Hf O O O Hf O Hf O Hf O Te Sc O O O O O Sc O O Sc O Te O O Te O Sc O O O Te", "tags": "1110101011001110101010100111111101010000011100000000000110011100111100011122121222121121222221111111221212212122121121211121112222122112211121221111111111111111111111", "positions_angstrom": [[4.098, 5.315, 11.718], [7.794, 8.108, 9.703], [2.18, 1.219, 13.53], [5.884, 2.443, 5.386], [3.408, 0.602, 12.781], [0.564, 1.267, 5.301], [9.779, 1.904, 11.93], [8.22, 1.629, 8.186], [8.887, 5.9, 9.028], [4.485, 5.017, 10.131], [4.979, 0.571, 7.151], [3.121, 4.092, 7.568], [0.51, 8.649, 12.559], [0.977, 8.86, 10.054], [9.794, 6.574, 11.434], [8.508, 2.124, 5.146], [2.704, 7.557, 11.957], [9.2, 8.319, 5.763], [1.573, 7.863, 8.888], [8.0, 7.351, 5.157], [5.611, 0.978, 9.699], [5.835, 0.018, 8.404], [8.42, 8.076, 15.123], [1.862, 1.843, 8.663], [3.276, 1.653, 5.517], [4.584, 7.656, 8.919], [8.555, 2.156, 9.671], [3.321, 4.865, 9.007], [10.242, 4.146, 10.451], [10.123, 5.731, 10.036], [2.85, 6.128, 16.339], [0.918, 6.398, 9.277], [7.012, 6.582, 7.434], [10.29, 7.218, 12.886], [3.934, 6.487, 6.055], [3.106, 7.978, 9.469], [9.583, 1.3, 7.382], [5.411, 6.386, 5.361], [4.66, 1.943, 6.335], [0.157, 7.94, 5.114], [6.974, 6.236, 5.833], [2.751, 10.092, 11.656], [3.178, 1.91, 9.584], [9.94, 2.524, 10.438], [1.915, 0.639, 7.571], [9.534, 1.0, 5.779], [1.792, 3.168, 7.7], [2.84, 7.321, 5.196], [8.152, 7.243, 8.394], [7.395, 0.229, 7.998], [2.162, 9.77, 5.31], [4.149, 7.168, 7.497], [7.429, 4.682, 5.514], [3.195, 5.057, 6.28], [1.643, 8.293, 5.693], [7.318, 4.086, 15.069], [5.271, 6.399, 9.718], [9.048, 9.944, 5.512], [7.467, 2.858, 7.428], [9.907, 8.434, 15.752], [5.187, 3.555, 10.261], [8.856, 0.853, 12.883], [4.41, 3.12, 7.425], [1.981, 0.748, 5.926], [4.58, 2.025, 10.372], [0.64, 1.768, 9.692], [5.456, 9.004, 8.816], [4.34, 1.64, 11.921], [7.337, 3.072, 5.82], [9.196, 7.953, 7.366], [1.437, 8.235, 7.29], [1.747, 8.86, 11.511], [9.699, 3.463, 14.235], [9.496, 1.07, 19.042], [2.165, 0.54, 23.458], [0.413, 6.938, 23.883], [9.705, 0.663, 14.238], [2.169, 9.786, 21.874], [4.032, 8.588, 15.965], [5.666, 9.794, 21.871], [9.164, 0.541, 23.456], [5.666, 7.267, 22.072], [9.05, 9.664, 19.594], [5.665, 0.544, 23.455], [7.492, 5.824, 19.53], [5.721, 5.991, 17.786], [5.665, 2.017, 22.065], [7.296, 1.932, 18.807], [7.417, 8.38, 22.354], [7.416, 4.498, 23.828], [5.665, 5.793, 23.459], [0.417, 3.126, 22.356], [3.917, 4.497, 23.831], [0.618, 5.8, 19.535], [7.248, 7.366, 18.069], [0.594, 2.148, 18.535], [5.525, 8.486, 18.176], [7.708, 9.504, 15.024], [3.948, 3.353, 20.185], [0.445, 3.316, 20.219], [0.416, 4.496, 23.828], [9.166, 7.262, 22.062], [7.86, 1.735, 16.802], [7.419, 6.94, 23.881], [7.395, 8.418, 20.174], [7.416, 3.13, 22.354], [2.166, 7.259, 22.068], [9.321, 7.313, 18.542], [3.914, 8.378, 22.358], [9.322, 4.985, 19.79], [7.416, 9.748, 23.829], [0.414, 9.746, 23.825], [3.922, 8.964, 20.281], [2.166, 2.009, 22.067], [2.153, 0.944, 19.023], [2.336, 8.118, 18.326], [3.914, 6.939, 23.886], [5.67, 4.729, 19.525], [9.167, 2.012, 22.067], [7.997, 9.473, 17.824], [5.721, 3.284, 18.174], [2.257, 4.67, 19.756], [3.915, 3.13, 22.356], [1.334, 5.3, 15.407], [7.67, 7.041, 16.083], [2.087, 9.564, 19.697], [2.165, 5.79, 23.46], [5.665, 4.545, 21.873], [3.915, 1.689, 23.882], [3.917, 9.747, 23.832], [4.011, 7.121, 17.6], [7.414, 1.691, 23.88], [9.163, 9.79, 21.871], [1.935, 3.619, 14.849], [5.789, 9.715, 19.768], [9.166, 4.539, 21.87], [0.416, 1.687, 23.886], [0.355, 8.799, 20.316], [8.952, 3.471, 16.336], [3.801, 5.889, 19.365], [9.165, 5.792, 23.454], [7.314, 3.353, 20.256], [0.416, 8.375, 22.354], [2.168, 4.538, 21.875], [4.856, 10.256, 15.741], [7.666, 8.343, 11.629], [5.397, 0.857, 18.719], [8.767, 7.521, 13.523], [7.414, 0.44, 20.141], [4.374, 10.272, 13.819], [0.007, 2.043, 16.522], [8.932, 0.04, 16.324], [7.549, 1.868, 13.23], [10.178, 5.077, 16.426], [0.822, 2.046, 14.567], [8.294, 10.102, 12.05], [8.016, 3.716, 13.391], [0.706, 6.269, 13.753], [2.186, 3.473, 18.128], [4.226, 6.872, 12.834], [0.203, 9.587, 17.917], [3.935, 2.181, 18.261], [9.061, 3.61, 18.335], [3.663, 1.003, 16.485], [5.726, 7.748, 12.172], [0.361, 7.733, 17.457]]}, "structure_after_r2SCAN": {"cell_angstrom": [10.5, 10.5, 29.0], "elements": "O O O O Si O O Si O Si O Si O O O O O Si Si O O Si Si Si O Si O O O Si O O O Si Si O O O Si O Si O O Si O Si O O Si O O O O O Si O O O O O O Si O Si Si O O O Si O O Si O O Hf O O O O O Hf O Hf Hf O O O Hf Hf O Hf Hf O O Hf Hf O O O O O O O O O Hf O O Hf Hf O O O O O O O Hf O O O Hf Hf Hf O Hf Hf O O O Hf O O O Hf O O O Hf O Hf O Hf O Te Sc O O O O O Sc O O Sc O Te O O Te O Sc O O O Te", "tags": "1110101011001110101010100111111101010000011100000000000110011100111100011122121222121121222221111111221212212122121121211121112222122112211121221111111111111111111111", "positions_angstrom": [[3.82, 5.537, 11.639], [7.722, 8.092, 9.694], [1.713, 1.689, 13.093], [5.884, 2.443, 5.386], [2.91, 0.797, 12.584], [0.564, 1.267, 5.301], [9.703, 2.074, 11.844], [8.22, 1.629, 8.186], [8.905, 5.924, 9.024], [4.38, 5.075, 10.156], [4.979, 0.571, 7.151], [3.121, 4.092, 7.568], [0.006, 8.875, 12.339], [0.797, 8.859, 9.874], [9.899, 6.46, 11.443], [8.508, 2.124, 5.146], [2.25, 7.731, 11.976], [9.2, 8.319, 5.763], [1.561, 7.847, 8.864], [8.0, 7.351, 5.157], [5.6, 1.022, 9.684], [5.835, 0.018, 8.404], [7.688, 8.412, 14.56], [1.862, 1.843, 8.663], [3.276, 1.653, 5.517], [4.554, 7.656, 8.937], [8.568, 2.231, 9.621], [3.282, 4.876, 8.989], [10.342, 4.162, 10.298], [10.166, 5.752, 10.003], [2.356, 6.607, 16.038], [0.951, 6.373, 9.213], [7.012, 6.582, 7.434], [9.9, 7.407, 12.784], [3.934, 6.487, 6.055], [3.075, 7.969, 9.495], [9.583, 1.3, 7.382], [5.411, 6.386, 5.361], [4.66, 1.943, 6.335], [0.157, 7.94, 5.114], [6.974, 6.236, 5.833], [2.288, 10.282, 11.46], [3.19, 1.943, 9.536], [9.97, 2.594, 10.339], [1.915, 0.639, 7.571], [9.534, 1.0, 5.779], [1.792, 3.168, 7.7], [2.84, 7.321, 5.196], [8.152, 7.243, 8.394], [7.395, 0.229, 7.998], [2.162, 9.77, 5.31], [4.149, 7.168, 7.497], [7.429, 4.682, 5.514], [3.195, 5.057, 6.28], [1.643, 8.293, 5.693], [6.573, 4.41, 14.341], [5.264, 6.38, 9.692], [9.048, 9.944, 5.512], [7.467, 2.858, 7.428], [9.071, 8.979, 15.227], [5.086, 3.618, 10.392], [8.376, 1.229, 12.446], [4.41, 3.12, 7.425], [1.981, 0.748, 5.926], [4.549, 2.045, 10.39], [0.641, 1.732, 9.678], [5.419, 9.024, 8.841], [4.165, 1.599, 11.882], [7.337, 3.072, 5.82], [9.196, 7.953, 7.366], [1.437, 8.235, 7.29], [1.332, 9.012, 11.413], [9.014, 3.994, 13.61], [8.752, 1.474, 18.375], [1.334, 0.983, 22.864], [-0.418, 7.382, 23.288], [8.938, 1.099, 13.932], [1.338, 10.23, 21.279], [2.752, 9.476, 16.189], [4.835, 10.237, 21.276], [8.333, 0.984, 22.862], [4.835, 7.71, 21.477], [8.255, 10.118, 19.01], [4.834, 0.987, 22.86], [6.773, 6.281, 18.978], [4.905, 6.512, 17.402], [4.834, 2.46, 21.47], [6.524, 2.436, 18.158], [6.586, 8.824, 21.76], [6.585, 4.941, 23.233], [4.834, 6.236, 22.865], [-0.414, 3.569, 21.762], [3.086, 4.941, 23.236], [-0.295, 6.198, 19.108], [6.529, 7.802, 17.533], [-0.198, 2.603, 17.896], [4.864, 8.973, 17.593], [6.88, 9.729, 14.203], [3.065, 3.798, 19.572], [-0.364, 3.702, 19.605], [-0.415, 4.939, 23.233], [8.335, 7.705, 21.467], [7.082, 2.15, 16.177], [6.588, 7.384, 23.287], [6.591, 8.898, 19.584], [6.585, 3.574, 21.759], [1.335, 7.702, 21.474], [8.628, 7.935, 17.963], [3.083, 8.822, 21.764], [8.476, 5.269, 19.225], [6.585, 10.192, 23.235], [-0.417, 10.189, 23.23], [3.103, 9.384, 19.574], [1.335, 2.452, 21.472], [1.376, 1.471, 18.424], [1.273, 8.282, 18.091], [3.082, 7.382, 23.292], [4.897, 5.214, 19.016], [8.336, 2.455, 21.472], [7.23, 9.915, 17.212], [4.941, 3.779, 17.638], [1.409, 5.2, 19.209], [3.084, 3.573, 21.761], [0.806, 5.496, 15.481], [6.964, 7.387, 15.562], [1.238, 10.054, 19.088], [1.334, 6.233, 22.865], [4.834, 4.988, 21.278], [3.084, 2.132, 23.288], [3.086, 10.191, 23.237], [3.191, 7.714, 17.413], [6.584, 2.134, 23.285], [8.332, 10.233, 21.277], [1.227, 4.124, 14.24], [5.0, 10.217, 19.185], [8.336, 4.982, 21.276], [-0.416, 2.131, 23.291], [-0.476, 9.366, 19.764], [8.203, 3.887, 15.696], [3.026, 6.371, 19.055], [8.334, 6.235, 22.859], [6.534, 3.822, 19.683], [-0.414, 8.819, 21.759], [1.337, 4.981, 21.28], [3.969, 10.78, 15.618], [7.147, 8.752, 11.456], [4.56, 1.299, 18.054], [8.24, 7.695, 13.062], [6.617, 0.942, 19.5], [3.552, 10.346, 13.758], [-0.701, 2.574, 15.904], [8.17, 0.444, 15.767], [7.127, 2.326, 12.366], [9.4, 5.401, 16.08], [0.196, 2.531, 13.916], [7.963, 10.479, 11.554], [7.384, 4.181, 12.705], [0.153, 6.786, 14.01], [1.292, 4.16, 17.41], [3.864, 7.133, 12.715], [-0.4, 10.086, 17.287], [3.154, 2.721, 17.718], [8.124, 3.924, 17.731], [2.898, 1.773, 15.897], [5.181, 8.095, 11.844], [-0.369, 8.228, 16.843]]}, "run_times": ["melt and quench of 2 cells with the learned potential PET-MAD, 64 runs (166 atoms): 2,055 to 4,814 s each on 4 vCPUs (AMD EPYC, Intel Xeon).", "r²SCAN relaxation, 128 runs (166 atoms): 116 to 928 s each on 16 vCPUs (AMD EPYC, Intel Xeon).", "HSE06 single point, 4 runs (166 atoms): 445 to 542 s each on 16 vCPUs (AMD EPYC)."]}